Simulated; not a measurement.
{"formula": "BaMg2Au2Ga2", "space_group": "R-3m", "property": "electric field gradients and quadrupole couplings", "method": {"name": "r²SCAN", "program": "dft", "known_error": "These runs use's own PAW data, which differ from the ground state's."}, "notes": ["The gradients are for atoms at rest. Vzz is the tensor's principal value of largest size. A coupling is the size of eQVzz/h, for the isotope's tabulated quadrupole moment Q (Stone, IAEA, INDC(NDS)-0833, 2021).", "Spin–orbit coupling is left out, which can move the gradients at and beside Au. In our tests it moved some heavy elements' by next to nothing, and Bi's in Bi₂Se₃ by over half."], "caution": "Some of these results are doubtful; see the notes after them.", "structure": {"cell": {"a": 4.491, "c": 27.927}, "sites": [["Ba", "3a", 0, 0, 0], ["Mg", "6c", 0, 0, 0.1357], ["Au", "6c", 0, 0, 0.2362], ["Ga", "6c", 0, 0, 0.4196]], "relaxed_in": "r²SCAN", "starting_structure": "a calculated one from the Alexandria database"}, "values": {"sites": {"Ba": {"Vzz_1e21_V_per_m2": -6.33, "asymmetry": 0.0, "isotope": "137Ba", "quadrupole_coupling_size_MHz": 36.1, "highest_NQR_line_MHz": 18.1}, "Mg": {"Vzz_1e21_V_per_m2": 0.32, "asymmetry": 0.0, "isotope": "25Mg", "quadrupole_coupling_size_MHz": 1.56, "highest_NQR_line_MHz": 0.467}, "Au": {"Vzz_1e21_V_per_m2": 17.4, "asymmetry": 0.0, "Vzz_axis": "along c (towards a neighbouring Mg)", "isotope": "197Au", "quadrupole_coupling_size_MHz": 230, "highest_NQR_line_MHz": 115}, "Ga": {"Vzz_1e21_V_per_m2": 9.21, "asymmetry": 0.0, "isotope": "69Ga", "quadrupole_coupling_size_MHz": 38.1, "highest_NQR_line_MHz": 19.0}}}, "ground_state": {"method": "r²SCAN", "program": "dft", "energy_above_hull_meV_per_atom": 29, "magnetic_order": "none"}, "notes_on_the_results": {"notes": ["By Löwdin's projections in the DFT code, Au's d orbitals hold 9.66 electrons, and dxy + dx²−y² − (dxz + dyz)/2 − dz² is −0.06, with z along the axis of Vzz. These counts move charge from anions to cations, so they compare only between sites with like neighbours, and to about 0.03 electron. A positive imbalance makes Vzz more positive, but uneven p orbitals, which aren't counted, often outweigh it.", "The gradient at Au is less sure than the known error says. Those of linear gold(I) were 11 to 38% too small, and those of square-planar gold(III) up to 1.9 mm/s off, most of all where the measured one is near zero.", "At Ba, Mg and Ga, a coarser mesh of k-points may change the gradient by up to a quarter, or by 0.04 × 10²¹ V/m² where it is small."]}, "run_times": {"this_property": ["r²SCAN single point with electric field gradients (7 atoms, 2,700 k-points): 44 s on 4 vCPUs (Intel Xeon).", "r²SCAN single point with electric field gradients on a coarser k-mesh as a check (7 atoms, 1,372 k-points): 40 s on 4 vCPUs (Intel Xeon).", "r²SCAN single point (7 atoms, 722 k-points): 14 s on 4 vCPUs (AMD EPYC).", "Together these used 6.5 vCPU-minutes."]}}